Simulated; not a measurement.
{"formula": "N2H7I", "space_group": "Pbcn", "property": "orbital make-up of the electronic states", "method": {"name": "r²SCAN+rVV10, with Löwdin's projections of the states", "program": "our DFT code", "known_error": "In our tests on 61 crystals, our DFT code and VASP agreed within 0.05 eV on a centre and 1 point on a share nine times in ten, but another choice of orbitals often changes a share by 10 to 60% of itself, and typically moves a centre by 0.1 eV, or by 0.3 for an early metal's d and 0.7 for a metal's p."}, "notes": ["Our DFT code projects the states on free atoms' orbitals, made orthogonal by Löwdin's method, and our own script averages over energy, so counts and shares are approximate.", "A shell's centre is the mean energy of the middle 80% of its filled states, over all its element's atoms, and its marks are the means around their 10% and 90% points. Its count includes its share of the bonds, so a formally empty shell has one too.", "What a shell has below the lowest energy that is counted, as in the 2s bands of N, O and F, is left out, so its count can be short.", "Energies are from the valence-band top, and states are counted down to −12 eV. A shell may have gaps between its marks, so its centre is a mean and needn't be a level. Weight in a distant band can pull a mark far out, and the centre too.", "The shares of the highest filled and the lowest empty state are means over any states that are degenerate with them. Those within 0.3 eV can differ, since a flatter band nearby can outweigh that state.", "These states are calculated without spin–orbit coupling, which would split I 5p.", "The remaining notes are on the crystal's structure and ground state.", "In a crystal of molecules, the gap in r²SCAN+rVV10 was typically 35 to 45% narrower than by G₀W₀ in our tests.", "With spin–orbit coupling a gap in r²SCAN+rVV10 is usually too narrow, so it needn't be nearer the real one than the gap without."], "caution": "Some of these results are doubtful; see the notes after them.", "values": {"filled_shells": {"N 2p": {"electrons_per_atom": 4.3, "centre_eV": -6.25, "lower_mark_eV": -7.2, "upper_mark_eV": -1.9}, "H 1s": {"electrons_per_atom": 0.5, "centre_eV": -7.04, "lower_mark_eV": -7.3, "upper_mark_eV": -5.9}, "I 5p": {"electrons_per_atom": 5.7, "centre_eV": -0.35, "lower_mark_eV": -0.7, "upper_mark_eV": -0.1}}, "shares_within_0.3_eV_of_the_valence_band_top_percent": {"I 5p": 96, "N 2p": 3, "H 1s": 1, "the rest": 1}, "shares_within_0.3_eV_of_the_conduction_band_bottom_percent": {"H 1s": 54, "I 5p": 1, "N 2p": 1, "the rest": 44}, "shares_of_the_highest_filled_state_percent": {"I 5p": 96, "N 2p": 3}, "shares_of_the_lowest_empty_state_percent": {"H 1s": 55, "N 2p": 1, "the rest": 44}}, "structure": {"cell": {"a": 7.051, "b": 7.462, "c": 9.668}, "sites": [["N", "8d", 0.1181, 0.1331, 0.0066], ["H", "4a", 0, 0, 0], ["H", "8d", 0.0754, 0.2279, 0.0765], ["H", "8d", 0.1325, 0.1948, 0.9131], ["H", "8d", 0.2481, 0.0887, 0.0381], ["I", "4c", 0, 0.506, 0.25]], "relaxed_in": "r²SCAN+rVV10", "starting_structure": "a calculated one from the Alexandria database"}, "ground_state": {"method": "r²SCAN+rVV10", "program": "our DFT code", "energy_above_hull_meV_per_atom": 0, "magnetic_order": "none"}, "notes_on_the_results": {"notes": ["The rest of the states lies in shells that aren't named, such as most elements' outer s, or in no orbital, as between the atoms. At the conduction-band bottom it is so large that the named shells are a poor description."]}, "run_times": {"this_property": ["Our DFT code, r²SCAN+rVV10 single point with density of states (40 atoms, 48 k-points, 384-point k-mesh for the density of states): 45 s on 16 vCPUs (Intel Xeon)."]}}